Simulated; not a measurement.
{"formula": "SnO2", "space_group": "P4_2/mnm", "property": "the optical frequencies, with the atoms that move in each", "method": {"name": "lattice dynamics at Γ, starting from the crystal as relaxed in optB86b-vdW", "program": "VASP 6.6.1", "run_in": "optB86b-vdW", "as_run": ["VASP calculated the vibrations at Γ from displacements in optB86b-vdW, for the relaxed crystal."], "in_general": "The harmonic frequencies at the zone centre of the primitive cell are calculated in the ground state's own method and magnetic order, for a metal or an insulator. They leave out the longitudinal shift, anharmonicity and the rest of the zone, so they can't show that a crystal is stable. Against 15 or more crystals' measurements, r²SCAN's and HSE06's highest frequency was typically 2 or 3% off, more if soft. Our DFT code gives the force constants, or VASP the forces on displaced atoms, from which our own scripts take them. The scripts impose the crystal's symmetry and the acoustic sum rule, and find the modes."}, "notes": ["VASP calculated the vibrations at Γ from displacements in optB86b-vdW, for the relaxed crystal."], "values": {"lowest_optical_vibration_at_Γ_in_cm⁻¹": 96, "highest_vibration_at_Γ_without_the_longitudinal_shift_in_cm⁻¹": 727}, "structure": {"cell": {"a": 4.787, "c": 3.229}, "sites": [["Sn", "2a", 0, 0, 0], ["O", "4f", 0.3062, 0.3062, 0]], "relaxed_in": "optB86b-vdW", "starting_structure": "a measured one from the Crystallography Open Database"}, "notes_on_the_results": {"notes": ["Optical vibrations at Γ in cm⁻¹, each with the element that has the largest share of its kinetic energy: 96 (100% O), 142 (92% Sn), 217 (×2, 80% O), 270 (×2, 93% Sn), 342 (100% O), 441 (79% O), 451 (×2, 100% O), 540 (92% O), 571 (×2, 92% O), 605 (100% O), 727 (100% O). In a polar crystal these are the transverse frequencies.", "Each element's frequency in cm⁻¹, if one of its atoms moved in every primitive cell, all in step, with the other atoms held, as a root mean square over sites and directions: Sn 219 and O 460. That leaves out the forces between an atom and its own copies, the nearest 3.2 Å away, so an atom that moved alone could be far faster. The root mean square of all the frequencies at Γ, with the three acoustic ones as zero, is 396 cm⁻¹."]}, "run_times": {"this_calculation": ["VASP, optB86b-vdW forces in one displaced cell for Γ phonons, 5 runs (6 atoms, 300 k-points): 67 to 97 s each on 16 vCPUs, summing to 6.8 min."]}}